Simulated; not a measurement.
{"formula": "La2Cu2O2TeS", "space_group": "P4mm", "property": "point defect", "of": {"defect": "Te vacancy"}, "method": {"name": "r²SCAN supercell at one k-point, searched from several starting structures in PBEsol, corrected for its size, and set against HSE06's band edges", "program": "VASP 6.6.1, with our DFT code for the band edges and the permittivity, and pydefect 0.10.1 for the correction", "known_error": "Seven anion vacancies' levels were 0.6 eV from measured ones on average; formation energies were 0.5 eV off for Schottky and Frenkel pairs, nearly all in halides, and a like calculation of neutral oxygen vacancies was 0.8 eV off."}, "notes": ["Charges from +2 to 0 were calculated, in a supercell of 64 atoms whose images lie 11.5 Å apart. There, at one mean-value k-point, away from Γ, VASP relaxed six defect structures with PBEsol, and then, with r²SCAN, the best at each charge that the defect held. A relaxation stops, often at its first step in the second functional, once it is predicted to gain under 4 meV more in the first or 8 meV in the second, and that gain is counted. One that runs out of steps may have up to 50 meV left. The size correction (after Kumagai and Oba) uses a static permittivity of 17 to 23 by axis.", "O₂ is taken as no richer than at 1000 K and 1 bar, and all else is at 0 K.", "The remaining notes are on the crystal's structure and ground state.", "r²SCAN puts Cu's and Ag's filled d levels too high, so such a compound's gap is typically 0.6 to 1.1 eV too narrow, and can close.", "With spin–orbit coupling a gap in r²SCAN is usually too narrow, so it needn't be nearer the real one than the gap without."], "caution": "Some of these results are doubtful; see the notes after them.", "values": {"host_band_gap_eV": 2.3, "stable_charges": null, "transition_levels": [{"charges": "+2/0", "above_valence_band_eV": 0.43, "below_conduction_band_eV": 1.87}], "formation_energy_with_fermi_level_at_valence_band_top_eV": {"+2": 1.24, "0": 2.1}, "formation_energy_with_fermi_level_in_mid_gap_eV": 2.1, "growth_for_these_energies": {"favours_the_defect": "most", "chemical_potentials_from_elements_at_0_K_eV": {"Te": -0.22}, "in_equilibrium_with": ["the phases into which the crystal would decompose, in its place", "elemental Cu", "solid Cu₇Te₄ from OQMD"]}}, "structure": {"cell": {"a": 4.075, "c": 9.011}, "sites": [["La", "1a", 0, 0, 0], ["La", "1b", 0.5, 0.5, 0.2725], ["Cu", "2c", 0.5, 0, 0.6798], ["O", "2c", 0.5, 0, 0.1371], ["Te", "1a", 0, 0, 0.488], ["S", "1b", 0.5, 0.5, 0.8194]], "relaxed_in": "r²SCAN", "starting_structure": "a calculated one from the Open Quantum Materials Database"}, "ground_state": {"method": "r²SCAN", "program": "our DFT code", "energy_above_hull_meV_per_atom": 25, "magnetic_order": "none"}, "notes_on_the_results": {"notes": ["Aligned by the mean electrostatic potential, HSE06's valence-band top lies 0.49 eV below r²SCAN's, and its conduction-band bottom 0.20 eV above r²SCAN's, whose gap is 1.62 eV with the supercell's settings. These values leave out spin–orbit coupling, which narrows the ground state's gap by 0.13 eV. Unless it is said below, a deep level stays put while those edges move, so its depth changes by that edge's shift.", "The level (+2/0) takes more than one electron at once, but the energy at a charge of +1 isn't settled, so a negative U isn't shown.", "At a charge of +2, its 4 nearest Cu (at first 2.67 Å away) move about 0.35 Å outwards. At a charge of 0, its 4 nearest Cu (at first 2.67 Å away) move about 0.4 Å inwards.", "These energies put the crystal 25 meV per atom above its competing phases of other formulas, which is within the functional's error, so it is taken as level with them, which narrows the chemical potentials' range or fixes them.", "Much of the conduction-band bottom lies on La, whose 4f levels r²SCAN misplaces, so the defect's levels are less sure than usual. No run was made at a negative charge, since the search stops where PBEsol shows no level of the defect's own for more electrons, so such a state isn't ruled out.", "This method gives each carrier all of its band edge's move from r²SCAN to HSE06, or none of it, though a carrier may really take a part. Carriers in a wide orbital are given all of it, which raises the calculated state by 0.5 eV at a charge of +1, and may be too much. So the energy at a charge of +1 turns on that, and isn't settled.", "A separate search, for the crystal's doping limits, found this defect lower, with a formation energy at the valence-band top of 3.86 eV at a charge of −1, 5.85 eV at −2 and 8.14 eV at −3. So which charges are stable isn't settled, nor is any level or energy that this undercuts.", "These numbers aren't settled, and are only for information. The charges that came out stable are +2 and 0. With the Fermi level at the valence-band top, the formation energy came out at 2.17 eV at a charge of +1.", "The level (+2/0) lies inside r²SCAN's own valence band, and would leave the gap if it moved with that edge to HSE06's."]}, "run_times": {"this_property": ["Our DFT code, r²SCAN single point (8 atoms, 64 k-points): 10 s on 4 vCPUs (AMD EPYC).", "Our DFT code, HSE06 single point with band energies (8 atoms, 64 k-points, bands at 1 k-point): 45 s on 16 vCPUs (AMD EPYC).", "Our DFT code, r²SCAN single point with band energies (8 atoms, 128 k-points, bands at 4 k-points): 12 s on 4 vCPUs (AMD EPYC).", "Our DFT code, r²SCAN DFPT Γ-point phonons, permittivity and Born charges with their ground state (8 atoms, 100 k-points, 324-point k-mesh for the density and further k-points of its own for the field's response): 37 s on 16 vCPUs (AMD EPYC).", "pydefect, finite-size charge corrections, 6 runs: 2 s each on 4 vCPUs, summing to 12 s.", "Its runs, timed or not, include those on the perfect crystal, and any on an element, but not those behind its hull of competing phases."]}}